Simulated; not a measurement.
{"formula": "BaNb(PO4)2", "space_group": "C2/m", "property": "electronic permittivity and Born charges", "method": {"name": "HSE06 perturbation theory, with the ions held, on the structure from r²SCAN, in its magnetic order and averaged over that order's domains", "program": "dft", "known_error": "In our tests of HSE06 on 15 magnetic insulators, beside four in which it gave no value or didn't finish, the electronic permittivity was typically 6% from the measured one, and no crystal's mean error was much over 10%, except in two compounds of Eu, whose values were 20 and 51% too high, but no tested crystal had a moment on a 4d or 5d metal."}, "notes": ["The indices and the reflectance, at normal incidence, hold well below the gap and above the vibrations, and the polarisability is by Clausius and Mossotti's relation. A single permittivity is a mean over directions, and the single index and the reflectance follow from the mean electronic permittivity. The principal indices are listed lowest first, and the birefringence is their spread.", "Tensors have x along a and y in the plane of a and b, and a Born tensor is that of the atom at its site's listed position, with a row for each direction of the field. An element's sites are numbered in the structure's order.", "The structure's stability wasn't tested in HSE06.", "The remaining notes are on the crystal's structure and ground state.", "r²SCAN can choose the wrong magnetic order, or give one to a crystal that really has none."], "caution": "Some of these results are doubtful; see the notes after them.", "values": {"electronic_permittivity": 2.95, "refractive_index": 1.72, "principal_refractive_indices": [1.693, 1.719, 1.742], "birefringence": 0.049, "reflectance_below_the_gap": 0.07, "electronic_polarisability_Å3_per_formula_unit": 16.5, "electronic_permittivity_tensor": [[3.01, 0, 0.06], [0, 2.96, 0], [0.06, 0, 2.9]], "born_charges_e": [{"site": "Ba", "mean": 2.75, "tensor": [[2.45, 0, 0.09], [0, 2.48, 0], [-0.22, 0, 3.34]]}, {"site": "Nb", "mean": 5.13, "tensor": [[6.3, 0, -0.56], [0, 4.7, 0], [0.98, 0, 4.38]]}, {"site": "P", "mean": 4.06, "tensor": [[4.18, 0, 0.82], [0, 4.43, 0], [-0.17, 0, 3.58]]}, {"site": "O1", "mean": -2.17, "tensor": [[-3.74, 0, -1.45], [0, -1.11, 0], [-1.24, 0, -1.67]]}, {"site": "O2", "mean": -1.74, "tensor": [[-1.66, 0, 0.17], [0, -1.42, 0], [0.51, 0, -2.15]]}, {"site": "O3", "mean": -2.04, "tensor": [[-1.58, -0.98, 0.34], [-0.85, -2.74, 0.79], [0.26, 0.54, -1.81]]}]}, "structure": {"cell": {"a": 8.402, "b": 5.304, "c": 7.913, "beta": 95.05}, "sites": [["Ba", "2a", 0, 0, 0], ["Nb", "2c", 0, 0, 0.5], ["P", "4i", 0.3668, 0, 0.7167], ["O", "4i", 0.2285, 0, 0.5732], ["O", "4i", 0.3106, 0, 0.8927], ["O", "8j", 0.0331, 0.2607, 0.3081]], "relaxed_in": "r²SCAN", "starting_structure": "a calculated one, made by putting other elements into a structure from the Materials Project or the Crystallography Open Database and relaxing it with the learned potential PET-OMat"}, "ground_state": {"method": "r²SCAN", "program": "dft", "energy_above_hull_meV_per_atom": 13, "magnetic_order": "antiferromagnetic"}, "notes_on_the_results": {"notes": ["Where the gap without exact exchange is narrow or closed, as it is here, HSE06's electronic permittivity can be far off.", "The remaining notes are on the crystal's structure and ground state.", "Without a U, the gap in r²SCAN of a compound with moments on an open d shell can be several times too narrow."]}, "run_times": {"this_property": ["HSE06 single point (24 atoms, 36 k-points, spin-polarised): 56 s on 16 vCPUs (AMD EPYC).", "HSE06 DFPT permittivity and Born charges with their ground state (24 atoms, 36 k-points, further k-points of its own for the field's response, spin-polarised): 13 min on 32 vCPUs (Intel Xeon).", "Together these used 7.3 vCPU-hours."]}}